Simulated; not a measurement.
{"material": "amorphous Be₀.₈Hf₀.₂O₁.₂ on GaN", "family": "amorphous insulators on GaN and silicon carbide", "design": {"channel": "GaN", "host": "Be", "guest": "Hf", "share": 0.2, "nitrogen": 0}, "what": "one periodic stack of amorphous Be₀.₈Hf₀.₂O₁.₂ and GaN(0001), with two interfaces", "formula": "Be52Ga120Hf13H18N120O87", "method": "Quenched from the melt with the learned potential PET-MAD, and partly relaxed in r²SCAN with the channel's inner planes held. The barriers use this stack's line-up, HSE06 edges for the channel, and dielectric-dependent PBE0 edges for the vibrating glass. The channel is two mirrored halves, whose backs are capped with hydrogen and face each other across a gap.", "check_against_measurements": {"summary": "Barriers for holes were compared with 18 photoemission values from three groups, mostly of simple oxides on GaN. A change of insulator within one group's values was 0.63 eV off, against 1.03 eV for predicting no change, but among the metal oxides alone it was hardly better than predicting no change. Barriers for electrons failed the same check (1.6 eV off, no better than no change), and oxynitrides, the interface's own dipole and the other properties are unchecked.", "properties": {"barrier for holes": {"bar": "missed, with an error in a change of 0.63 eV, where 0.5 was allowed and predicting no change gives 1.03", "least_change_taken_as_resolved": "0.65 eV"}}, "failed": {"barrier for electrons": "an error in a change of 1.63 eV, against a bar of 0.50 and 1.60 for predicting no change"}}, "known_limit": "Against 12 measured cases on GaN and SiC, ten of this method's conduction edges were within about 0.8 eV, as often high as low. MgO's was about 3 eV too low, and that of an oxide of Al and Ti 1.5 eV too high. So a change in the barrier for electrons between insulators was no better than predicting none.", "caveats": ["By our own rule, a cell is partly crystallised if its cations' strongest Bragg peak is over half a perfect crystal's. Glassy ones have 0.15 to 0.4 of it, and some lie between.", "The hybrid's gaps of these glasses can miss those of real films by about 2 eV either way. Silica's is 9.9 eV against a measured 8.9 (Afanas'ev and Stesmans, 2000), and MgO's barriers on GaN are 2.3 eV for holes and 0.1 for electrons, against a measured 1.2 and 2.8 (Supardan and colleagues, 2019)."], "quench_ps": 14.1, "partly_crystallised": false, "strongest_bragg_peak_of_the_cations": 0.177, "barriers_ev": {"electrons": 2.418, "holes": 1.843}, "r2scan_gap_at_one_k_point_ev": 2.05, "largest_force_left_ev_angstrom": 0.093, "structure_from_learned_potential": {"lattice_angstrom": [[9.567, 5.524, 0.0], [-9.567, 5.524, 0.0], [0.0, 0.0, 44.856]], "sites_fractional": [["Ga", 0.9936, 0.4939, 0.6244], ["Ga", 0.1682, 0.8302, 0.6254], ["Ga", 0.0018, 0.9949, 0.6269], ["Ga", 0.1611, 0.3268, 0.6248], ["Ga", 0.3229, 0.6576, 0.6227], ["Ga", 0.3354, 0.1748, 0.6267], ["Ga", 0.5068, 0.5038, 0.6235], ["Ga", 0.6595, 0.8414, 0.6249], ["Ga", 0.51, 0.9951, 0.6262], ["Ga", 0.6633, 0.3335, 0.6268], ["Ga", 0.8355, 0.6711, 0.623], ["Ga", 0.8352, 0.1653, 0.6258], ["N", 0.1592, 0.6622, 0.6097], ["N", 0.3398, 0.003, 0.6153], ["N", 0.1645, 0.1628, 0.6115], ["N", 0.3323, 0.4937, 0.6115], ["N", 0.4883, 0.8246, 0.6092], ["N", 0.5011, 0.3336, 0.6099], ["N", 0.6686, 0.6776, 0.6105], ["N", 0.8351, 0.9982, 0.6121], ["N", 0.6678, 0.1667, 0.6125], ["N", 0.8289, 0.4981, 0.6114], ["N", 0.006, 0.8346, 0.61], ["N", 0.9977, 0.3304, 0.61], ["Ga", 0.1652, 0.6663, 0.5669], ["Ga", 0.3344, 0.0007, 0.5689], ["Ga", 0.1663, 0.1659, 0.5679], ["Ga", 0.3332, 0.4987, 0.5675], ["Ga", 0.4987, 0.8324, 0.5664], ["Ga", 0.5003, 0.333, 0.5673], ["Ga", 0.6668, 0.6686, 0.5672], ["Ga", 0.8343, 0.9997, 0.568], ["Ga", 0.667, 0.1672, 0.5681], ["Ga", 0.8325, 0.4992, 0.5676], ["Ga", 0.0012, 0.8341, 0.5672], ["Ga", 0.9997, 0.3329, 0.5671], ["N", 0.0, 0.5, 0.5533], ["N", 0.1667, 0.8333, 0.5533], ["N", 0.0, 0.0, 0.5533], ["N", 0.1667, 0.3333, 0.5533], ["N", 0.3333, 0.6667, 0.5533], ["N", 0.3333, 0.1667, 0.5533], ["N", 0.5, 0.5, 0.5533], ["N", 0.6667, 0.8333, 0.5533], ["N", 0.5, 0.0, 0.5533], ["N", 0.6667, 0.3333, 0.5533], ["N", 0.8333, 0.6667, 0.5533], ["N", 0.8333, 0.1667, 0.5533], ["Ga", 0.0, 0.5, 0.5097], ["Ga", 0.1667, 0.8333, 0.5097], ["Ga", 0.0, 0.0, 0.5097], ["Ga", 0.1667, 0.3333, 0.5097], ["Ga", 0.3333, 0.6667, 0.5097], ["Ga", 0.3333, 0.1667, 0.5097], ["Ga", 0.5, 0.5, 0.5097], ["Ga", 0.6667, 0.8333, 0.5097], ["Ga", 0.5, 0.0, 0.5097], ["Ga", 0.6667, 0.3333, 0.5097], ["Ga", 0.8333, 0.6667, 0.5097], ["Ga", 0.8333, 0.1667, 0.5097], ["N", 0.1667, 0.6667, 0.4954], ["N", 0.3333, 1.0, 0.4954], ["N", 0.1667, 0.1667, 0.4954], ["N", 0.3333, 0.5, 0.4954], ["N", 0.5, 0.8333, 0.4954], ["N", 0.5, 0.3333, 0.4954], ["N", 0.6667, 0.6667, 0.4954], ["N", 0.8333, 1.0, 0.4954], ["N", 0.6667, 0.1667, 0.4954], ["N", 0.8333, 0.5, 0.4954], ["N", 0.0, 0.8333, 0.4954], ["N", 1.0, 0.3333, 0.4954], ["Ga", 0.1667, 0.6667, 0.4518], ["Ga", 0.3333, 1.0, 0.4518], ["Ga", 0.1667, 0.1667, 0.4518], ["Ga", 0.3333, 0.5, 0.4518], ["Ga", 0.5, 0.8333, 0.4518], ["Ga", 0.5, 0.3333, 0.4518], ["Ga", 0.6667, 0.6667, 0.4518], ["Ga", 0.8333, 1.0, 0.4518], ["Ga", 0.6667, 0.1667, 0.4518], ["Ga", 0.8333, 0.5, 0.4518], ["Ga", 0.0, 0.8333, 0.4518], ["Ga", 1.0, 0.3333, 0.4518], ["N", 0.0, 0.5, 0.4375], ["N", 0.1667, 0.8333, 0.4375], ["N", 0.0, 0.0, 0.4375], ["N", 0.1667, 0.3333, 0.4375], ["N", 0.3333, 0.6667, 0.4375], ["N", 0.3333, 0.1667, 0.4375], ["N", 0.5, 0.5, 0.4375], ["N", 0.6667, 0.8333, 0.4375], ["N", 0.5, 0.0, 0.4375], ["N", 0.6667, 0.3333, 0.4375], ["N", 0.8333, 0.6667, 0.4375], ["N", 0.8333, 0.1667, 0.4375], ["Ga", 0.0, 0.5, 0.3939], ["Ga", 0.1667, 0.8333, 0.3939], ["Ga", 0.0, 0.0, 0.3939], ["Ga", 0.1667, 0.3333, 0.3939], ["Ga", 0.3333, 0.6667, 0.3939], ["Ga", 0.3333, 0.1667, 0.3939], ["Ga", 0.5, 0.5, 0.3939], ["Ga", 0.6667, 0.8333, 0.3939], ["Ga", 0.5, 0.0, 0.3939], ["Ga", 0.6667, 0.3333, 0.3939], ["Ga", 0.8333, 0.6667, 0.3939], ["Ga", 0.8333, 0.1667, 0.3939], ["N", 0.1667, 0.6667, 0.3796], ["N", 0.3333, 1.0, 0.3796], ["N", 0.1667, 0.1667, 0.3796], ["N", 0.3333, 0.5, 0.3796], ["N", 0.5, 0.8333, 0.3796], ["N", 0.5, 0.3333, 0.3796], ["N", 0.6667, 0.6667, 0.3796], ["N", 0.8333, 1.0, 0.3796], ["N", 0.6667, 0.1667, 0.3796], ["N", 0.8333, 0.5, 0.3796], ["N", 0.0, 0.8333, 0.3796], ["N", 1.0, 0.3333, 0.3796], ["H", 0.3333, 1.0, 0.3569], ["H", 0.1667, 0.1667, 0.3569], ["H", 0.3333, 0.5, 0.3569], ["H", 0.5, 0.8333, 0.3569], ["H", 0.6667, 0.6667, 0.3569], ["H", 0.6667, 0.1667, 0.3569], ["H", 0.8333, 0.5, 0.3569], ["H", 0.0, 0.8333, 0.3569], ["H", 1.0, 0.3333, 0.3569], ["Ga", 0.9986, 0.4979, 1.0], ["Ga", 0.1722, 0.8375, 0.9995], ["Ga", 0.9998, 0.0057, 0.9979], ["Ga", 0.1724, 0.3328, 0.0001], ["Ga", 0.3289, 0.6641, 0.0016], ["Ga", 0.3383, 0.1653, 0.0016], ["Ga", 0.4988, 0.5031, 0.0013], ["Ga", 0.6639, 0.8327, 0.9991], ["Ga", 0.503, 0.0023, 0.0014], ["Ga", 0.6642, 0.3362, 0.0007], ["Ga", 0.827, 0.6652, 0.9983], ["Ga", 0.8294, 0.1698, 0.9973], ["N", 0.162, 0.6662, 0.0144], ["N", 0.3361, 0.0003, 0.016], ["N", 0.1682, 0.1643, 0.0142], ["N", 0.3313, 0.4994, 0.016], ["N", 0.4979, 0.8315, 0.0141], ["N", 0.4984, 0.3363, 0.0152], ["N", 0.667, 0.6695, 0.0152], ["N", 0.8313, 0.0033, 0.0124], ["N", 0.6682, 0.1714, 0.0147], ["N", 0.8342, 0.5024, 0.0137], ["N", 0.9987, 0.8347, 0.0111], ["N", 0.0015, 0.3307, 0.0128], ["Ga", 0.1659, 0.6666, 0.0578], ["Ga", 0.3337, 0.9999, 0.0586], ["Ga", 0.1668, 0.1662, 0.0577], ["Ga", 0.3331, 0.4996, 0.0585], ["Ga", 0.5001, 0.8328, 0.0578], ["Ga", 0.4998, 0.3339, 0.0583], ["Ga", 0.667, 0.6673, 0.0579], ["Ga", 0.8331, 0.0007, 0.0567], ["Ga", 0.6675, 0.1675, 0.0579], ["Ga", 0.8337, 0.5008, 0.0575], ["Ga", 0.9997, 0.8335, 0.0564], ["Ga", 0.0001, 0.3325, 0.0571], ["N", 0.0, 0.5, 0.0722], ["N", 0.1667, 0.8333, 0.0722], ["N", 0.0, 0.0, 0.0722], ["N", 0.1667, 0.3333, 0.0722], ["N", 0.3333, 0.6667, 0.0722], ["N", 0.3333, 0.1667, 0.0722], ["N", 0.5, 0.5, 0.0722], ["N", 0.6667, 0.8333, 0.0722], ["N", 0.5, 0.0, 0.0722], ["N", 0.6667, 0.3333, 0.0722], ["N", 0.8333, 0.6667, 0.0722], ["N", 0.8333, 0.1667, 0.0722], ["Ga", 0.0, 0.5, 0.1158], ["Ga", 0.1667, 0.8333, 0.1158], ["Ga", 0.0, 0.0, 0.1158], ["Ga", 0.1667, 0.3333, 0.1158], ["Ga", 0.3333, 0.6667, 0.1158], ["Ga", 0.3333, 0.1667, 0.1158], ["Ga", 0.5, 0.5, 0.1158], ["Ga", 0.6667, 0.8333, 0.1158], ["Ga", 0.5, 0.0, 0.1158], ["Ga", 0.6667, 0.3333, 0.1158], ["Ga", 0.8333, 0.6667, 0.1158], ["Ga", 0.8333, 0.1667, 0.1158], ["N", 0.1667, 0.6667, 0.1301], ["N", 0.3333, 1.0, 0.1301], ["N", 0.1667, 0.1667, 0.1301], ["N", 0.3333, 0.5, 0.1301], ["N", 0.5, 0.8333, 0.1301], ["N", 0.5, 0.3333, 0.1301], ["N", 0.6667, 0.6667, 0.1301], ["N", 0.8333, 1.0, 0.1301], ["N", 0.6667, 0.1667, 0.1301], ["N", 0.8333, 0.5, 0.1301], ["N", 0.0, 0.8333, 0.1301], ["N", 1.0, 0.3333, 0.1301], ["Ga", 0.1667, 0.6667, 0.1737], ["Ga", 0.3333, 1.0, 0.1737], ["Ga", 0.1667, 0.1667, 0.1737], ["Ga", 0.3333, 0.5, 0.1737], ["Ga", 0.5, 0.8333, 0.1737], ["Ga", 0.5, 0.3333, 0.1737], ["Ga", 0.6667, 0.6667, 0.1737], ["Ga", 0.8333, 1.0, 0.1737], ["Ga", 0.6667, 0.1667, 0.1737], ["Ga", 0.8333, 0.5, 0.1737], ["Ga", 0.0, 0.8333, 0.1737], ["Ga", 1.0, 0.3333, 0.1737], ["N", 0.0, 0.5, 0.188], ["N", 0.1667, 0.8333, 0.188], ["N", 0.0, 0.0, 0.188], ["N", 0.1667, 0.3333, 0.188], ["N", 0.3333, 0.6667, 0.188], ["N", 0.3333, 0.1667, 0.188], ["N", 0.5, 0.5, 0.188], ["N", 0.6667, 0.8333, 0.188], ["N", 0.5, 0.0, 0.188], ["N", 0.6667, 0.3333, 0.188], ["N", 0.8333, 0.6667, 0.188], ["N", 0.8333, 0.1667, 0.188], ["Ga", 0.0, 0.5, 0.2316], ["Ga", 0.1667, 0.8333, 0.2316], ["Ga", 0.0, 0.0, 0.2316], ["Ga", 0.1667, 0.3333, 0.2316], ["Ga", 0.3333, 0.6667, 0.2316], ["Ga", 0.3333, 0.1667, 0.2316], ["Ga", 0.5, 0.5, 0.2316], ["Ga", 0.6667, 0.8333, 0.2316], ["Ga", 0.5, 0.0, 0.2316], ["Ga", 0.6667, 0.3333, 0.2316], ["Ga", 0.8333, 0.6667, 0.2316], ["Ga", 0.8333, 0.1667, 0.2316], ["N", 0.1667, 0.6667, 0.2459], ["N", 0.3333, 1.0, 0.2459], ["N", 0.1667, 0.1667, 0.2459], ["N", 0.3333, 0.5, 0.2459], ["N", 0.5, 0.8333, 0.2459], ["N", 0.5, 0.3333, 0.2459], ["N", 0.6667, 0.6667, 0.2459], ["N", 0.8333, 1.0, 0.2459], ["N", 0.6667, 0.1667, 0.2459], ["N", 0.8333, 0.5, 0.2459], ["N", 0.0, 0.8333, 0.2459], ["N", 1.0, 0.3333, 0.2459], ["H", 0.3333, 1.0, 0.2686], ["H", 0.1667, 0.1667, 0.2686], ["H", 0.3333, 0.5, 0.2686], ["H", 0.5, 0.8333, 0.2686], ["H", 0.6667, 0.6667, 0.2686], ["H", 0.6667, 0.1667, 0.2686], ["H", 0.8333, 0.5, 0.2686], ["H", 0.0, 0.8333, 0.2686], ["H", 1.0, 0.3333, 0.2686], ["O", 0.8319, 0.3855, 0.8782], ["Be", 0.7689, 0.0018, 0.8009], ["Be", 0.0332, 0.001, 0.8109], ["O", 0.2444, 0.5416, 0.7578], ["O", 0.359, 0.156, 0.9601], ["O", 0.4438, 0.0226, 0.7462], ["Be", 0.2858, 0.1365, 0.8407], ["Be", 0.7511, 0.8036, 0.8318], ["O", 0.3566, 0.2542, 0.8164], ["O", 0.6951, 0.6464, 0.7105], ["Hf", 0.2675, 0.2667, 0.7039], ["O", 0.8614, 0.9375, 0.8131], ["O", 0.0368, 0.3674, 0.9146], ["Be", 0.1429, 0.6378, 0.6751], ["Hf", 0.3796, 0.8866, 0.783], ["Be", 0.4013, 0.1367, 0.7444], ["Be", 0.9929, 0.349, 0.8109], ["Be", 0.6519, 0.1002, 0.9381], ["Be", 0.9762, 0.9442, 0.9297], ["O", 0.9078, 0.421, 0.8188], ["O", 0.8017, 0.0241, 0.7663], ["O", 0.9487, 0.3289, 0.7134], ["O", 0.4931, 0.7671, 0.8874], ["O", 0.1619, 0.59, 0.879], ["Be", 0.5407, 0.8025, 0.806], ["Be", 0.5677, 0.4754, 0.9033], ["O", 0.1407, 0.7873, 0.6667], ["Be", 0.629, 0.3215, 0.7522], ["Be", 0.1776, 0.8684, 0.9268], ["O", 0.0036, 0.4757, 0.6655], ["O", 0.0936, 0.7089, 0.9166], ["O", 0.123, 0.611, 0.7098], ["O", 0.5196, 0.0125, 0.9608], ["O", 0.782, 0.7498, 0.8603], ["Be", 0.494, 0.8624, 0.6837], ["O", 0.4613, 0.2524, 0.7682], ["Hf", 0.8641, 0.6617, 0.733], ["Be", 0.4061, 0.5947, 0.7678], ["O", 0.4522, 0.0627, 0.8095], ["Hf", 0.2195, 0.1793, 0.935], ["O", 0.6818, 0.2032, 0.8455], ["Be", 0.0018, 0.8154, 0.676], ["Be", 0.8875, 0.935, 0.7741], ["O", 0.5921, 0.186, 0.9179], ["Hf", 0.3426, 0.7308, 0.8583], ["Hf", 0.8244, 0.2121, 0.7469], ["O", 0.0285, 0.8222, 0.7117], ["O", 0.6125, 0.9341, 0.6585], ["Be", 0.7022, 0.6268, 0.6773], ["O", 0.2223, 0.3393, 0.9595], ["O", 0.6677, 0.9963, 0.9156], ["O", 0.3782, 0.1403, 0.8687], ["Be", 0.9311, 0.3232, 0.942], ["O", 0.685, 0.488, 0.7546], ["O", 0.2277, 0.8582, 0.9607], ["Be", 0.8479, 0.3245, 0.8481], ["Be", 0.4485, 0.1961, 0.8011], ["O", 0.351, 0.2479, 0.665], ["Hf", 0.2439, 0.8916, 0.713], ["Be", 0.1593, 0.3815, 0.7637], ["Be", 0.3748, 0.2767, 0.8855], ["O", 0.6005, 0.712, 0.8204], ["Be", 0.6413, 0.6622, 0.9492], ["O", 0.9139, 0.6982, 0.8154], ["O", 0.9881, 0.4717, 0.9582], ["Be", 0.4686, 0.6387, 0.9046], ["Be", 0.1794, 0.8885, 0.8326], ["O", 0.8059, 0.9314, 0.6981], ["O", 0.3206, 0.527, 0.9143], ["Hf", 0.4923, 0.5027, 0.8299], ["O", 0.5078, 0.6008, 0.7423], ["O", 0.2201, 0.8355, 0.861], ["O", 0.4458, 0.3157, 0.9181], ["O", 0.8103, 0.1905, 0.956], ["O", 0.8494, 0.6993, 0.6633], ["O", 0.0319, 0.974, 0.6668], ["Be", 0.2377, 0.4869, 0.6768], ["O", 0.6776, 0.0377, 0.7181], ["Be", 0.0958, 0.7047, 0.8814], ["O", 0.741, 0.3007, 0.7721], ["O", 0.641, 0.4559, 0.8191], ["O", 0.0057, 0.3091, 0.7771], ["O", 0.966, 0.6306, 0.7672], ["O", 0.2794, 0.6324, 0.6629], ["Be", 0.8504, 0.5231, 0.8889], ["O", 0.4942, 0.5395, 0.9612], ["O", 0.1211, 0.9745, 0.9188], ["O", 0.6443, 0.3552, 0.9606], ["Be", 0.5127, 0.2479, 0.9411], ["O", 0.4816, 0.3719, 0.7122], ["O", 0.1415, 0.0068, 0.8333], ["O", 0.0627, 0.1231, 0.7178], ["O", 0.0211, 0.0507, 0.9571], ["O", 0.5085, 0.7935, 0.7698], ["O", 0.2954, 0.6173, 0.9618], ["Hf", 0.6661, 0.8299, 0.734], ["O", 0.5108, 0.4104, 0.8702], ["Be", 0.8841, 0.7036, 0.8489], ["O", 0.7157, 0.4791, 0.9082], ["O", 0.8534, 0.1682, 0.6666], ["Be", 0.7304, 0.9152, 0.9308], ["Be", 0.3763, 0.9509, 0.9461], ["Be", 0.9664, 0.0039, 0.6958], ["Be", 0.5576, 0.9284, 0.8919], ["Be", 0.9805, 0.306, 0.6789], ["O", 0.2285, 0.2828, 0.7565], ["Hf", 0.156, 0.3904, 0.8769], ["Be", 0.7489, 0.0285, 0.6852], ["O", 0.485, 0.9635, 0.8647], ["Hf", 0.1536, 0.5755, 0.9296], ["O", 0.6325, 0.9697, 0.8146], ["O", 0.5614, 0.5208, 0.6624], ["O", 0.1357, 0.3303, 0.6666], ["Be", 0.9703, 0.4807, 0.7028], ["O", 0.1866, 0.833, 0.8013], ["Be", 0.193, 0.6275, 0.7406], ["O", 0.3336, 0.5249, 0.8525], ["O", 0.0165, 0.3058, 0.8433], ["O", 0.3379, 0.936, 0.9129], ["Hf", 0.8012, 0.4898, 0.7956], ["Be", 0.1061, 0.1286, 0.7515], ["Be", 0.035, 0.734, 0.7934], ["O", 0.8362, 0.884, 0.9136], ["Be", 0.5503, 0.0682, 0.7178], ["O", 0.639, 0.2406, 0.7218], ["Hf", 0.6174, 0.2776, 0.88], ["O", 0.945, 0.6524, 0.8715], ["O", 0.6709, 0.8164, 0.9582], ["O", 0.8121, 0.7986, 0.7559], ["O", 0.3102, 0.4701, 0.703], ["Be", 0.7511, 0.757, 0.8937], ["O", 0.6073, 0.635, 0.9102], ["O", 0.8392, 0.4962, 0.7072], ["Be", 0.7288, 0.4923, 0.9439], ["O", 0.7744, 0.6364, 0.9578], ["Be", 0.7086, 0.3557, 0.6976], ["O", 0.0502, 0.0234, 0.7767], ["Be", 0.3547, 0.9815, 0.8799], ["Be", 0.4307, 0.6049, 0.7141], ["Be", 0.5712, 0.0537, 0.8337], ["O", 0.2475, 0.7827, 0.7482], ["Be", 0.3423, 0.501, 0.95], ["O", 0.3808, 0.7565, 0.8158], ["Be", 0.5118, 0.3666, 0.6769], ["Be", 0.5782, 0.5118, 0.7317], ["O", 0.5004, 0.7557, 0.7037], ["O", 0.2821, 0.0883, 0.7215], ["Be", 0.3526, 0.3214, 0.7813], ["O", 0.401, 0.4778, 0.7906], ["O", 0.6327, 0.3283, 0.6673], ["O", 0.4279, 0.9546, 0.691], ["O", 0.2192, 0.2521, 0.8903]]}, "structure_after_r2scan": {"lattice_angstrom": [[9.567, 5.524, 0.0], [-9.567, 5.524, 0.0], [0.0, 0.0, 44.856]], "sites_fractional": [["Ga", 0.9932, 0.4939, 0.6244], ["Ga", 0.1679, 0.8301, 0.6258], ["Ga", 0.0021, 0.9954, 0.6271], ["Ga", 0.1619, 0.3283, 0.6253], ["Ga", 0.323, 0.6588, 0.6234], ["Ga", 0.3357, 0.1768, 0.6269], ["Ga", 0.5071, 0.5057, 0.6236], ["Ga", 0.6606, 0.8425, 0.6253], ["Ga", 0.5083, 0.9958, 0.6268], ["Ga", 0.6626, 0.3341, 0.6268], ["Ga", 0.8355, 0.6715, 0.6237], ["Ga", 0.8354, 0.1652, 0.6258], ["N", 0.1594, 0.6625, 0.6098], ["N", 0.339, 0.0039, 0.6154], ["N", 0.1643, 0.1639, 0.6117], ["N", 0.3323, 0.4953, 0.6117], ["N", 0.4887, 0.8261, 0.6097], ["N", 0.5012, 0.3354, 0.6099], ["N", 0.6699, 0.6789, 0.6107], ["N", 0.8356, 0.9987, 0.612], ["N", 0.6673, 0.1668, 0.6129], ["N", 0.8288, 0.4989, 0.6115], ["N", 0.0058, 0.8348, 0.6103], ["N", 0.9984, 0.331, 0.6102], ["Ga", 0.1653, 0.6663, 0.5671], ["Ga", 0.3344, 0.0009, 0.569], ["Ga", 0.1661, 0.1661, 0.5681], ["Ga", 0.333, 0.4989, 0.5677], ["Ga", 0.4986, 0.8324, 0.5668], ["Ga", 0.5003, 0.3333, 0.5673], ["Ga", 0.6673, 0.669, 0.5674], ["Ga", 0.8344, 0.9997, 0.5681], ["Ga", 0.6669, 0.1671, 0.5683], ["Ga", 0.8325, 0.4995, 0.5678], ["Ga", 0.0011, 0.8341, 0.5675], ["Ga", 0.9999, 0.333, 0.5673], ["N", 0.0, 0.5, 0.5533], ["N", 0.1667, 0.8333, 0.5533], ["N", 0.0, 0.0, 0.5533], ["N", 0.1667, 0.3333, 0.5533], ["N", 0.3333, 0.6667, 0.5533], ["N", 0.3333, 0.1667, 0.5533], ["N", 0.5, 0.5, 0.5533], ["N", 0.6667, 0.8333, 0.5533], ["N", 0.5, 0.0, 0.5533], ["N", 0.6667, 0.3333, 0.5533], ["N", 0.8333, 0.6667, 0.5533], ["N", 0.8333, 0.1667, 0.5533], ["Ga", 0.0, 0.5, 0.5097], ["Ga", 0.1667, 0.8333, 0.5097], ["Ga", 0.0, 0.0, 0.5097], ["Ga", 0.1667, 0.3333, 0.5097], ["Ga", 0.3333, 0.6667, 0.5097], ["Ga", 0.3333, 0.1667, 0.5097], ["Ga", 0.5, 0.5, 0.5097], ["Ga", 0.6667, 0.8333, 0.5097], ["Ga", 0.5, 0.0, 0.5097], ["Ga", 0.6667, 0.3333, 0.5097], ["Ga", 0.8333, 0.6667, 0.5097], ["Ga", 0.8333, 0.1667, 0.5097], ["N", 0.1667, 0.6667, 0.4954], ["N", 0.3333, 1.0, 0.4954], ["N", 0.1667, 0.1667, 0.4954], ["N", 0.3333, 0.5, 0.4954], ["N", 0.5, 0.8333, 0.4954], ["N", 0.5, 0.3333, 0.4954], ["N", 0.6667, 0.6667, 0.4954], ["N", 0.8333, 1.0, 0.4954], ["N", 0.6667, 0.1667, 0.4954], ["N", 0.8333, 0.5, 0.4954], ["N", 0.0, 0.8333, 0.4954], ["N", 1.0, 0.3333, 0.4954], ["Ga", 0.1667, 0.6667, 0.4518], ["Ga", 0.3333, 1.0, 0.4518], ["Ga", 0.1667, 0.1667, 0.4518], ["Ga", 0.3333, 0.5, 0.4518], ["Ga", 0.5, 0.8333, 0.4518], ["Ga", 0.5, 0.3333, 0.4518], ["Ga", 0.6667, 0.6667, 0.4518], ["Ga", 0.8333, 1.0, 0.4518], ["Ga", 0.6667, 0.1667, 0.4518], ["Ga", 0.8333, 0.5, 0.4518], ["Ga", 0.0, 0.8333, 0.4518], ["Ga", 1.0, 0.3333, 0.4518], ["N", 0.0, 0.5, 0.4375], ["N", 0.1667, 0.8333, 0.4375], ["N", 0.0, 0.0, 0.4375], ["N", 0.1667, 0.3333, 0.4375], ["N", 0.3333, 0.6667, 0.4375], ["N", 0.3333, 0.1667, 0.4375], ["N", 0.5, 0.5, 0.4375], ["N", 0.6667, 0.8333, 0.4375], ["N", 0.5, 0.0, 0.4375], ["N", 0.6667, 0.3333, 0.4375], ["N", 0.8333, 0.6667, 0.4375], ["N", 0.8333, 0.1667, 0.4375], ["Ga", 0.0, 0.5, 0.3939], ["Ga", 0.1667, 0.8333, 0.3939], ["Ga", 0.0, 0.0, 0.3939], ["Ga", 0.1667, 0.3333, 0.3939], ["Ga", 0.3333, 0.6667, 0.3939], ["Ga", 0.3333, 0.1667, 0.3939], ["Ga", 0.5, 0.5, 0.3939], ["Ga", 0.6667, 0.8333, 0.3939], ["Ga", 0.5, 0.0, 0.3939], ["Ga", 0.6667, 0.3333, 0.3939], ["Ga", 0.8333, 0.6667, 0.3939], ["Ga", 0.8333, 0.1667, 0.3939], ["N", 0.1667, 0.6667, 0.3796], ["N", 0.3333, 1.0, 0.3796], ["N", 0.1667, 0.1667, 0.3796], ["N", 0.3333, 0.5, 0.3796], ["N", 0.5, 0.8333, 0.3796], ["N", 0.5, 0.3333, 0.3796], ["N", 0.6667, 0.6667, 0.3796], ["N", 0.8333, 1.0, 0.3796], ["N", 0.6667, 0.1667, 0.3796], ["N", 0.8333, 0.5, 0.3796], ["N", 0.0, 0.8333, 0.3796], ["N", 1.0, 0.3333, 0.3796], ["H", 0.3333, 1.0, 0.3569], ["H", 0.1667, 0.1667, 0.3569], ["H", 0.3333, 0.5, 0.3569], ["H", 0.5, 0.8333, 0.3569], ["H", 0.6667, 0.6667, 0.3569], ["H", 0.6667, 0.1667, 0.3569], ["H", 0.8333, 0.5, 0.3569], ["H", 0.0, 0.8333, 0.3569], ["H", 1.0, 0.3333, 0.3569], ["Ga", 0.0007, 0.4976, 0.9998], ["Ga", 0.1742, 0.8374, 0.9996], ["Ga", 0.0014, 0.006, 0.9979], ["Ga", 0.1746, 0.3329, 0.0002], ["Ga", 0.3304, 0.6638, 0.0017], ["Ga", 0.3401, 0.1658, 0.0019], ["Ga", 0.5007, 0.5036, 0.0016], ["Ga", 0.6661, 0.8328, 0.9991], ["Ga", 0.5047, 0.0018, 0.0015], ["Ga", 0.6658, 0.3363, 0.0012], ["Ga", 0.829, 0.6653, 0.9987], ["Ga", 0.8315, 0.1703, 0.9974], ["N", 0.1636, 0.666, 0.0144], ["N", 0.3381, 0.0006, 0.016], ["N", 0.17, 0.1643, 0.0143], ["N", 0.3331, 0.4995, 0.0162], ["N", 0.4997, 0.8311, 0.0142], ["N", 0.5002, 0.3367, 0.0154], ["N", 0.669, 0.6699, 0.0153], ["N", 0.8332, 0.0036, 0.0125], ["N", 0.6699, 0.1715, 0.0147], ["N", 0.8364, 0.5023, 0.0137], ["N", 0.0008, 0.8352, 0.0111], ["N", 0.0036, 0.3308, 0.0129], ["Ga", 0.1659, 0.6665, 0.0578], ["Ga", 0.3339, 0.9999, 0.0585], ["Ga", 0.1669, 0.1662, 0.0577], ["Ga", 0.3332, 0.4996, 0.0586], ["Ga", 0.5003, 0.8327, 0.0577], ["Ga", 0.4999, 0.334, 0.0584], ["Ga", 0.6672, 0.6674, 0.058], ["Ga", 0.8333, 0.0008, 0.0567], ["Ga", 0.6676, 0.1675, 0.0579], ["Ga", 0.834, 0.5009, 0.0575], ["Ga", 0.9999, 0.8336, 0.0564], ["Ga", 0.0004, 0.3325, 0.0571], ["N", 0.0, 0.5, 0.0722], ["N", 0.1667, 0.8333, 0.0722], ["N", 0.0, 0.0, 0.0722], ["N", 0.1667, 0.3333, 0.0722], ["N", 0.3333, 0.6667, 0.0722], ["N", 0.3333, 0.1667, 0.0722], ["N", 0.5, 0.5, 0.0722], ["N", 0.6667, 0.8333, 0.0722], ["N", 0.5, 0.0, 0.0722], ["N", 0.6667, 0.3333, 0.0722], ["N", 0.8333, 0.6667, 0.0722], ["N", 0.8333, 0.1667, 0.0722], ["Ga", 0.0, 0.5, 0.1158], ["Ga", 0.1667, 0.8333, 0.1158], ["Ga", 0.0, 0.0, 0.1158], ["Ga", 0.1667, 0.3333, 0.1158], ["Ga", 0.3333, 0.6667, 0.1158], ["Ga", 0.3333, 0.1667, 0.1158], ["Ga", 0.5, 0.5, 0.1158], ["Ga", 0.6667, 0.8333, 0.1158], ["Ga", 0.5, 0.0, 0.1158], ["Ga", 0.6667, 0.3333, 0.1158], ["Ga", 0.8333, 0.6667, 0.1158], ["Ga", 0.8333, 0.1667, 0.1158], ["N", 0.1667, 0.6667, 0.1301], ["N", 0.3333, 1.0, 0.1301], ["N", 0.1667, 0.1667, 0.1301], ["N", 0.3333, 0.5, 0.1301], ["N", 0.5, 0.8333, 0.1301], ["N", 0.5, 0.3333, 0.1301], ["N", 0.6667, 0.6667, 0.1301], ["N", 0.8333, 1.0, 0.1301], ["N", 0.6667, 0.1667, 0.1301], ["N", 0.8333, 0.5, 0.1301], ["N", 0.0, 0.8333, 0.1301], ["N", 1.0, 0.3333, 0.1301], ["Ga", 0.1667, 0.6667, 0.1737], ["Ga", 0.3333, 1.0, 0.1737], ["Ga", 0.1667, 0.1667, 0.1737], ["Ga", 0.3333, 0.5, 0.1737], ["Ga", 0.5, 0.8333, 0.1737], ["Ga", 0.5, 0.3333, 0.1737], ["Ga", 0.6667, 0.6667, 0.1737], ["Ga", 0.8333, 1.0, 0.1737], ["Ga", 0.6667, 0.1667, 0.1737], ["Ga", 0.8333, 0.5, 0.1737], ["Ga", 0.0, 0.8333, 0.1737], ["Ga", 1.0, 0.3333, 0.1737], ["N", 0.0, 0.5, 0.188], ["N", 0.1667, 0.8333, 0.188], ["N", 0.0, 0.0, 0.188], ["N", 0.1667, 0.3333, 0.188], ["N", 0.3333, 0.6667, 0.188], ["N", 0.3333, 0.1667, 0.188], ["N", 0.5, 0.5, 0.188], ["N", 0.6667, 0.8333, 0.188], ["N", 0.5, 0.0, 0.188], ["N", 0.6667, 0.3333, 0.188], ["N", 0.8333, 0.6667, 0.188], ["N", 0.8333, 0.1667, 0.188], ["Ga", 0.0, 0.5, 0.2316], ["Ga", 0.1667, 0.8333, 0.2316], ["Ga", 0.0, 0.0, 0.2316], ["Ga", 0.1667, 0.3333, 0.2316], ["Ga", 0.3333, 0.6667, 0.2316], ["Ga", 0.3333, 0.1667, 0.2316], ["Ga", 0.5, 0.5, 0.2316], ["Ga", 0.6667, 0.8333, 0.2316], ["Ga", 0.5, 0.0, 0.2316], ["Ga", 0.6667, 0.3333, 0.2316], ["Ga", 0.8333, 0.6667, 0.2316], ["Ga", 0.8333, 0.1667, 0.2316], ["N", 0.1667, 0.6667, 0.2459], ["N", 0.3333, 1.0, 0.2459], ["N", 0.1667, 0.1667, 0.2459], ["N", 0.3333, 0.5, 0.2459], ["N", 0.5, 0.8333, 0.2459], ["N", 0.5, 0.3333, 0.2459], ["N", 0.6667, 0.6667, 0.2459], ["N", 0.8333, 1.0, 0.2459], ["N", 0.6667, 0.1667, 0.2459], ["N", 0.8333, 0.5, 0.2459], ["N", 0.0, 0.8333, 0.2459], ["N", 1.0, 0.3333, 0.2459], ["H", 0.3333, 1.0, 0.2686], ["H", 0.1667, 0.1667, 0.2686], ["H", 0.3333, 0.5, 0.2686], ["H", 0.5, 0.8333, 0.2686], ["H", 0.6667, 0.6667, 0.2686], ["H", 0.6667, 0.1667, 0.2686], ["H", 0.8333, 0.5, 0.2686], ["H", 0.0, 0.8333, 0.2686], ["H", 1.0, 0.3333, 0.2686], ["O", 0.828, 0.3787, 0.8777], ["Be", 0.7845, 0.0043, 0.8022], ["Be", 0.0436, 0.9988, 0.8108], ["O", 0.2442, 0.5367, 0.7593], ["O", 0.3634, 0.1582, 0.9605], ["O", 0.4354, 0.0151, 0.7439], ["Be", 0.2916, 0.1305, 0.8406], ["Be", 0.7591, 0.8018, 0.8309], ["O", 0.363, 0.2426, 0.8158], ["O", 0.695, 0.6456, 0.7113], ["Hf", 0.2674, 0.2708, 0.7036], ["O", 0.8744, 0.9357, 0.8133], ["O", 0.0415, 0.3657, 0.914], ["Be", 0.1388, 0.6361, 0.6757], ["Hf", 0.3814, 0.8812, 0.7809], ["Be", 0.4319, 0.1573, 0.7379], ["Be", 0.0037, 0.3448, 0.8118], ["Be", 0.6568, 0.0977, 0.9383], ["Be", 0.9804, 0.9427, 0.9294], ["O", 0.9037, 0.4033, 0.8184], ["O", 0.8156, 0.024, 0.7672], ["O", 0.9503, 0.3251, 0.7131], ["O", 0.4966, 0.767, 0.8881], ["O", 0.171, 0.5901, 0.8786], ["Be", 0.5555, 0.8142, 0.8055], ["Be", 0.5725, 0.4748, 0.9031], ["O", 0.1394, 0.7866, 0.667], ["Be", 0.6296, 0.3221, 0.7523], ["Be", 0.182, 0.8659, 0.9265], ["O", 0.0007, 0.4744, 0.6654], ["O", 0.0979, 0.7062, 0.9162], ["O", 0.1156, 0.5999, 0.71], ["O", 0.5231, 0.0084, 0.9611], ["O", 0.7814, 0.7409, 0.8596], ["Be", 0.4968, 0.8592, 0.6834], ["O", 0.467, 0.2494, 0.7676], ["Hf", 0.8668, 0.6603, 0.7326], ["Be", 0.3944, 0.5636, 0.7683], ["O", 0.4585, 0.0534, 0.8078], ["Hf", 0.2237, 0.1777, 0.935], ["O", 0.6668, 0.2037, 0.8448], ["Be", 0.0047, 0.8172, 0.6764], ["Be", 0.8981, 0.9331, 0.7742], ["O", 0.5957, 0.1835, 0.9192], ["Hf", 0.3519, 0.7317, 0.8574], ["Hf", 0.8422, 0.2102, 0.748], ["O", 0.0322, 0.8233, 0.7121], ["O", 0.6188, 0.9307, 0.6594], ["Be", 0.7015, 0.6308, 0.6779], ["O", 0.2266, 0.3368, 0.9599], ["O", 0.6737, 0.9956, 0.9155], ["O", 0.3805, 0.1366, 0.8694], ["Be", 0.9365, 0.3218, 0.9414], ["O", 0.6859, 0.488, 0.7553], ["O", 0.2315, 0.8572, 0.9608], ["Be", 0.8202, 0.3227, 0.8464], ["Be", 0.4498, 0.1834, 0.7995], ["O", 0.3512, 0.2552, 0.6645], ["Hf", 0.2514, 0.8995, 0.7131], ["Be", 0.1638, 0.375, 0.7647], ["Be", 0.3779, 0.275, 0.8853], ["O", 0.6107, 0.714, 0.8179], ["Be", 0.6442, 0.6613, 0.9493], ["O", 0.9186, 0.6912, 0.8152], ["O", 0.9929, 0.4699, 0.9581], ["Be", 0.4715, 0.6353, 0.9038], ["Be", 0.1825, 0.881, 0.8323], ["O", 0.8098, 0.9355, 0.6997], ["O", 0.3259, 0.5251, 0.9148], ["Hf", 0.5048, 0.5081, 0.8299], ["O", 0.5093, 0.6039, 0.7444], ["O", 0.2252, 0.8325, 0.861], ["O", 0.454, 0.3133, 0.9175], ["O", 0.8149, 0.1901, 0.9561], ["O", 0.8498, 0.701, 0.6642], ["O", 0.0324, 0.9748, 0.6672], ["Be", 0.2386, 0.4914, 0.6779], ["O", 0.6851, 0.0505, 0.7184], ["Be", 0.1015, 0.6999, 0.8809], ["O", 0.7473, 0.2981, 0.7685], ["O", 0.6546, 0.4614, 0.8198], ["O", 0.0124, 0.3049, 0.7776], ["O", 0.969, 0.6268, 0.7664], ["O", 0.2785, 0.6351, 0.6636], ["Be", 0.8528, 0.5183, 0.8888], ["O", 0.4974, 0.5393, 0.9615], ["O", 0.1259, 0.9723, 0.9192], ["O", 0.6472, 0.3553, 0.9611], ["Be", 0.5171, 0.2464, 0.9417], ["O", 0.4804, 0.3816, 0.712], ["O", 0.1475, 0.0007, 0.8336], ["O", 0.0648, 0.1239, 0.7185], ["O", 0.0239, 0.0486, 0.957], ["O", 0.5357, 0.8307, 0.7692], ["O", 0.2962, 0.6135, 0.9622], ["Hf", 0.6708, 0.834, 0.7358], ["O", 0.5144, 0.4092, 0.87], ["Be", 0.8851, 0.6945, 0.8484], ["O", 0.7204, 0.4786, 0.9087], ["O", 0.8559, 0.1677, 0.6665], ["Be", 0.7351, 0.9132, 0.9306], ["Be", 0.3804, 0.9463, 0.946], ["Be", 0.9689, 0.0052, 0.6963], ["Be", 0.5633, 0.9275, 0.8918], ["Be", 0.9818, 0.305, 0.6788], ["O", 0.2346, 0.2804, 0.7567], ["Hf", 0.1688, 0.3927, 0.8764], ["Be", 0.7522, 0.03, 0.6856], ["O", 0.4891, 0.9614, 0.8648], ["Hf", 0.1582, 0.573, 0.9293], ["O", 0.6543, 0.9754, 0.8181], ["O", 0.5607, 0.528, 0.6627], ["O", 0.1385, 0.3339, 0.6672], ["Be", 0.9638, 0.4732, 0.7025], ["O", 0.189, 0.8237, 0.8014], ["Be", 0.1901, 0.6203, 0.7403], ["O", 0.3545, 0.534, 0.8539], ["O", 0.0609, 0.3145, 0.84], ["O", 0.3426, 0.934, 0.913], ["Hf", 0.806, 0.4858, 0.7947], ["Be", 0.1176, 0.1241, 0.7512], ["Be", 0.0388, 0.7287, 0.7929], ["O", 0.8399, 0.8797, 0.9133], ["Be", 0.55, 0.0658, 0.7172], ["O", 0.5973, 0.2332, 0.7208], ["Hf", 0.6119, 0.2741, 0.8817], ["O", 0.949, 0.6466, 0.8712], ["O", 0.6753, 0.8159, 0.9583], ["O", 0.8172, 0.796, 0.7563], ["O", 0.309, 0.4759, 0.7046], ["Be", 0.7538, 0.7532, 0.8932], ["O", 0.6105, 0.6329, 0.91], ["O", 0.8301, 0.4839, 0.7081], ["Be", 0.7329, 0.4921, 0.9443], ["O", 0.7766, 0.6353, 0.9583], ["Be", 0.6924, 0.3504, 0.6981], ["O", 0.0613, 0.0188, 0.7764], ["Be", 0.3571, 0.9768, 0.8798], ["Be", 0.4341, 0.6086, 0.7155], ["Be", 0.5739, 0.0499, 0.8333], ["O", 0.2464, 0.7764, 0.7467], ["Be", 0.3457, 0.4998, 0.9502], ["O", 0.3948, 0.7595, 0.8148], ["Be", 0.5096, 0.3738, 0.6766], ["Be", 0.5801, 0.515, 0.7325], ["O", 0.5048, 0.7592, 0.7052], ["O", 0.2899, 0.0976, 0.7196], ["Be", 0.3583, 0.3099, 0.7818], ["O", 0.3999, 0.4647, 0.7919], ["O", 0.628, 0.3317, 0.667], ["O", 0.431, 0.9533, 0.6892], ["O", 0.226, 0.2518, 0.8909]]}, "definitions": "The barrier for holes is the channel's valence edge less the insulator's, and that for electrons is the insulator's conduction edge less the channel's. By our own rule, the glass's valence edge passes over one filled level for every 20 anions, which in oxides usually puts it 0.2 to 0.7 eV under the highest, and with nitrogen can put it further. Its conduction edge passes over up to as many empty levels that are spread over fewer than ten atoms.", "run_times": ["r²SCAN and HSE06 on the channel's crystal (4 atoms): 11 s on 16 vCPUs (Intel Xeon).", "melt, quench and vibrations of the glass with PET-MAD, 6 runs (132 atoms): 2,787 to 2,950 s each on 4 vCPUs (AMD EPYC).", "r²SCAN relaxation of the glass in the DFT code, 6 runs (132 atoms): 144 to 952 s each on 16 vCPUs (AMD EPYC, Intel Xeon).", "levels of the glass in the DFT code, once with HSE06 and twice with dielectric-dependent PBE0, 6 runs (132 atoms): 293 to 838 s each on 16 vCPUs (AMD EPYC, Intel Xeon).", "melt and quench of the insulator on the channel with PET-MAD, 10 runs (320 atoms): 1,112 to 2,140 s each on 16 vCPUs (AMD EPYC, Intel Xeon).", "r²SCAN relaxation of the stack in the DFT code, 10 runs (410 atoms): 346 to 1,168 s each on 16 vCPUs (AMD EPYC, Intel Xeon)."]}